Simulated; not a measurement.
{"formula": "Ti4O7", "space_group": "P1", "property": "refractive index and optical absorption", "method": {"name": "r²SCAN+U by independent particles, moved to HSE06's gap, without excitons, local fields, phonons or spin–orbit coupling", "program": "dft", "known_error": "We have no test on magnets, and in our tests on 54 other crystals with direct gaps over 1.2 eV, it missed the refractive index measured below the gap by 3% on average."}, "notes": ["In a magnet one shift for all transitions is crude, and those within an ion's own shell, which colour many such crystals, are missing.", "HSE06 can hold up moments and open a false gap in a compound that is really a metal, as many with one d electron or a mixed valence are.", "The onsets share the error of HSE06's gap. In our tests on seven magnetic oxides of Ti or V, HSE06's gap was 0.9 to 2.2 eV wider than the measured one.", "Coordinates of k are in the reciprocal axes of the conventional cell.", "The remaining notes are on the crystal's structure and ground state.", "r²SCAN+U can choose the wrong magnetic order, or give one to a crystal that really has none.", "A U can give moments to a compound with one d electron that really has none, as it does the metal SrVO₃, and VO₂, whose ions really pair.", "With a U, an order of the d orbitals can distort a crystal far more than it really does."], "caution": "Some of these results are doubtful; see the notes after them.", "structure": {"cell": {"a": 5.661, "b": 7.13, "c": 12.527, "alpha": 94.59, "beta": 95.23, "gamma": 108.78}, "sites": [["Ti", "1a", 0, 0, 0], ["Ti", "1a", 0.0003, 0.5053, 0.5045], ["Ti", "1a", 0.014, 0.0053, 0.5047], ["Ti", "1a", 0.017, 0.5071, 0.0072], ["Ti", "1a", 0.3769, 0.3905, 0.4007], ["Ti", "1a", 0.3848, 0.8895, 0.9011], ["Ti", "1a", 0.3897, 0.8901, 0.4019], ["Ti", "1a", 0.3955, 0.3942, 0.9036], ["Ti", "1a", 0.475, 0.7848, 0.1389], ["Ti", "1a", 0.4785, 0.2968, 0.6395], ["Ti", "1a", 0.481, 0.7945, 0.6367], ["Ti", "1a", 0.482, 0.2801, 0.1382], ["Ti", "1a", 0.911, 0.5987, 0.2697], ["Ti", "1a", 0.9153, 0.5959, 0.7664], ["Ti", "1a", 0.9179, 0.1028, 0.774], ["Ti", "1a", 0.9216, 0.0996, 0.2678], ["O", "1a", 0.0156, 0.3893, 0.3458], ["O", "1a", 0.0254, 0.8812, 0.8465], ["O", "1a", 0.1057, 0.6492, 0.6449], ["O", "1a", 0.1174, 0.1462, 0.1417], ["O", "1a", 0.1652, 0.3014, 0.5352], ["O", "1a", 0.1823, 0.8084, 0.0395], ["O", "1a", 0.218, 0.5847, 0.8691], ["O", "1a", 0.2244, 0.0835, 0.3682], ["O", "1a", 0.2894, 0.246, 0.7664], ["O", "1a", 0.2906, 0.7438, 0.2628], ["O", "1a", 0.3626, 0.006, 0.5613], ["O", "1a", 0.3746, 0.5109, 0.0642], ["O", "1a", 0.3956, 0.6626, 0.477], ["O", "1a", 0.4086, 0.1676, 0.9814], ["O", "1a", 0.5405, 0.4318, 0.2763], ["O", "1a", 0.5635, 0.9524, 0.7847], ["O", "1a", 0.5844, 0.077, 0.1841], ["O", "1a", 0.607, 0.5942, 0.6935], ["O", "1a", 0.6665, 0.3852, 0.508], ["O", "1a", 0.6694, 0.878, 0.0082], ["O", "1a", 0.73, 0.5163, 0.9025], ["O", "1a", 0.7341, 0.0125, 0.4023], ["O", "1a", 0.7888, 0.8026, 0.2152], ["O", "1a", 0.8081, 0.3199, 0.7234], ["O", "1a", 0.8262, 0.4403, 0.1211], ["O", "1a", 0.848, 0.9603, 0.6203], ["O", "1a", 0.9877, 0.7378, 0.4309], ["O", "1a", 0.9971, 0.2342, 0.9312]], "relaxed_in": "r²SCAN+U (U = 1.4 eV on Ti)", "starting_structure": "a calculated one from the Alexandria database"}, "values": {"refractive_index_at_long_wavelengths": 2.68, "electronic_permittivity": 7.2, "refractive_index_at_589_nm": 1.91, "refractive_index_at_589_nm_by_polarisation": {"at 55° from a": 1.44, "at 34° from c": 2.17, "at 35° from a": 2.28}, "birefringence_at_long_wavelengths": 0.426, "birefringence_at_589_nm": 0.843, "abbe_number": null, "onset_of_direct_absorption_at_1_per_μm_eV": 1.29, "onset_above_band_gap_eV": 0.08, "onset_of_direct_absorption_at_10_per_μm_eV": 1.43, "direct_absorption_at_589_nm_per_μm": 19, "efficiency_of_an_ideal_solar_cell_0.5_μm_thick_by_direct_absorption_percent": 30.2}, "ground_state": {"method": "r²SCAN+U", "program": "dft", "energy_above_hull_meV_per_atom": 4, "magnetic_order": "ferrimagnetic", "kind_of_order_is_decided_in_this_method": false}, "notes_on_the_results": {"notes": ["Those differ slightly, which adds to the error of any difference between the runs, and can by itself fail a check.", "Every transition is moved up by 0.60 eV, which makes the least direct gap 1.28 eV, as in HSE06. The band gap in HSE06 is 1.21 eV, and without a phonon or the flip of a spin nothing is absorbed between the two.", "The transition across r²SCAN+U's least direct gap, at the zone-boundary point k = (0.5, −0.5, 0), is weak: its Kane energy 2|p|²/m is 0.03 eV, as a mean over polarisations. No transition at that point up to 3.0 eV higher has a mean Kane energy of 1 eV.", "The polarisations' onsets lie close together: their spread, from where one reaches 1 per μm to where all do, is 0.02 eV.", "Up to 8 eV, the mean ε₂, smoothed by 0.1 eV, has peaks of 7.3 at 1.7 eV and 6.2 at 5.6 eV.", "Light of 589 nm lies above the direct gap, so the index there is the real part of a complex one, which we haven't tested and which can change fast with the wavelength. The mean index doesn't rise from 656 nm to 486, where it is 2.26 and 2.00, so it has no Abbe number.", "Sunlight (AM1.5G) offers 39.6 mA/cm² above the band gap of 1.21 eV, of which a film 500 nm thick on a mirror, with no reflection at its front, absorbs 36.0 by direct transitions. With only the radiative loss of a perfect absorber with that gap, a film's efficiency would be 30.2%.", "The remaining notes are on the crystal's structure and ground state.", "The crystal's relaxation began in space group P-1 with 44 atoms in the primitive cell, and didn't keep that symmetry.", "Learned potentials relaxed some other structures of this formula and put them higher, and DFT didn't calculate them, so one may still be lower.", "Against the structure on which the magnetic orders were first compared, the lowest one's relaxation shifts atoms by up to 0.10 Å."]}, "run_times": {"this_property": ["r²SCAN+U single point, 2 runs (44 atoms, 100 k-points, spin-polarised): 6.0 to 8.1 min each on 16 vCPUs (AMD EPYC).", "r²SCAN+U single point (44 atoms, 100 k-points, spin-polarised): 3.3 min on 16 vCPUs (AMD EPYC).", "HSE06 single point with band energies (44 atoms, 18 k-points, bands at 9 k-points, spin-polarised): 2.7 min on 32 vCPUs (AMD EPYC).", "r²SCAN+U single point with independent-particle optics (44 atoms, 100 k-points, 50-point k-mesh for the optics, 372 bands, k·p interpolation between the k-points, spin-polarised): 6.2 min on 16 vCPUs (AMD EPYC).", "r²SCAN+U single point with independent-particle optics (44 atoms, 100 k-points, 1 k-point for the optics, 134 empty bands, spin-polarised): 12 min on 16 vCPUs (AMD EPYC).", "Together these used 11 vCPU-hours."]}}